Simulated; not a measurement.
{"formula": "C8H4O6U", "space_group": "C2/c", "property": "spin–orbit splittings at the band edges", "method": {"name": "r²SCAN with spin–orbit coupling", "program": "dft", "known_error": "In our tests on 11 semiconductors with no atom heavier than tellurium, r²SCAN's split-off energies were typically 5% under the measured ones (in Carrier and Wei, arXiv:cond-mat/0403409), while its gaps are usually too narrow, and its spin splittings have had only one test against measurement (Sakano et al., arXiv:1205.3005)."}, "notes": ["The bands, and so the gap, were made self-consistent with spin–orbit coupling, with no atom moved.", "The crystal has an inversion, which with time reversal keeps every level twofold, so no band's spins are split.", "Coordinates of k are in the reciprocal axes of the conventional cell.", "The remaining notes are on the crystal's structure and ground state.", "The gap in r²SCAN+rVV10 is typically 20 to 30% too narrow, by our tests.", "With spin–orbit coupling a gap in r²SCAN+rVV10 is usually too narrow, so it needn't be nearer the real one than the gap without."], "structure": {"cell": {"a": 6.108, "b": 8.457, "c": 16.765, "beta": 93.44}, "sites": [["U", "4a", 0, 0, 0], ["H", "4e", 0, 0.2017, 0.25], ["H", "4e", 0, 0.7881, 0.25], ["H", "8f", 0.0951, 0.3587, 0.6292], ["C", "4e", 0, 0.3296, 0.25], ["C", "4e", 0, 0.6598, 0.25], ["C", "8f", 0.0524, 0.4127, 0.182], ["C", "8f", 0.0541, 0.4221, 0.6823], ["C", "8f", 0.1047, 0.3277, 0.1084], ["O", "8f", 0.0651, 0.1814, 0.1031], ["O", "8f", 0.153, 0.1386, 0.5601], ["O", "8f", 0.1881, 0.4056, 0.0531]], "relaxed_in": "r²SCAN+rVV10", "starting_structure": "a measured one from the Crystallography Open Database"}, "values": {"r²SCAN_gap_without_the_coupling_eV": 2.19, "r²SCAN_gap_with_the_coupling_eV": 2.03, "valence_top_at": "zone-boundary point k = (0, 1, 0)", "conduction_bottom_at": "zone-boundary point k = (0, 1, 0)", "valence_spin_splitting_meV": 0, "valence_spin_splitting_coefficient_α_eV_Å": 0, "conduction_spin_splitting_meV": 0, "conduction_spin_splitting_coefficient_α_eV_Å": 0}, "ground_state": {"method": "r²SCAN+rVV10", "program": "dft", "energy_above_hull_meV_per_atom": 166, "magnetic_order": "none"}, "notes_on_the_results": {"notes": ["Without the coupling, neither edge is a threefold level that lies clear of the other bands, so no split-off energy is given."]}, "run_times": {"this_property": ["r²SCAN single point (38 atoms, 24 k-points): 12 s on 4 vCPUs (AMD EPYC).", "r²SCAN single point (38 atoms, 98 k-points): 13 s on 16 vCPUs (AMD EPYC).", "r²SCAN single point with band energies, 2 runs (38 atoms, 24 k-points): 10 s (bands at 17 k-points) and 12 s (bands at 43 k-points) on 16 vCPUs (AMD EPYC).", "r²SCAN+SOC single point with band energies (38 atoms, 24 k-points, with a search for the band edges over many further k-points): 20 s on 16 vCPUs (AMD EPYC).", "Together these used 15 vCPU-minutes."]}}